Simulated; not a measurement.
{"material": "amorphous SiO₂/largely crystalline HfO₂ with an oxide layer of 75% Ce and 25% Ga", "family": "dipole layers between amorphous silica and largely crystalline hafnia", "design": {"dopant": "Ce", "codopant": "Ga", "share": 25}, "added_cations_1e14_per_cm2": {"Ce": 5.44, "Ga": 1.81}, "method": "Learned potentials made this structure. NEP89 quenched the two films, and PET-MAD relaxed them, and then, with every mass set to 25 u, melted the middle of the stack at 5000 K, held it at 3200 K for 4.5 ps, cooled it to 1400 K in 9 ps and then to 100 K, and relaxed it. r²SCAN at 500 eV (PAW, Γ point, dipole correction) then relaxed it for up to 12 steps, towards 0.12 eV/Å. Atoms tagged 0 stayed where the potentials put them, and those tagged 2 moved as one body. The undoped stacks' and crystalline oxides' values were calculated beforehand in the DFT code, with the same PAW files. A threshold shift is the vacuum step of a blank, which is the same stack with a layer of HfO₂, less this stack's.", "check_against_measurements": "This method missed its check: for six elements, differences between mean shifts were 0.32 V off, where 0.25 was allowed and predicting no change gives 0.44. That supports a large change's direction, and not its size. The other quantities are unchecked. No measured shift was compared for Ce. No measured shift was compared for Ga.", "limits": "There is no silicon channel, gate metal or fixed charge, and the layer was put at the interface by hand. The potentials have no explicit long-range electrostatics. PET-MAD's energies favour large dipoles more than r²SCAN's do, so it probably exaggerates differences between layers. The slab's free faces can set its gap. The melt's height is fixed by an assumed volume for each oxide, which the added thickness mostly repeats.", "note": "This is one small glass. Its step scatters from glass to glass by 0.6 to 1.2 V, depending on the layer, so only the mean of many is a prediction. A state's shares are as the DFT code divides it among the atoms, and another division would give other shares.", "zero_of_the_shifts": "The blank only adds HfO₂ to HfO₂, which should shift nothing, yet its vacuum step lies 0.26 ± 0.05 V from that of the stack with no layer, for an unknown cause. So the zero of these shifts is unsure by about that much, and those from the blank were mostly more negative than the measured ones.", "threshold_shift_of_all_cells_V": {"mean": -0.463, "standard_error": 0.065, "cells": 123, "mean_from_the_stack_with_no_layer": -0.201}, "r2SCAN": {"vacuum_step_hafnia_less_silica_eV": -1.413, "slab_gap_eV": 1.692, "highest_filled_state_shares": {"O": 0.71, "Si": 0.0, "Hf": 0.01, "Ga": 0.0, "Ce": 0.28}, "lowest_empty_state_shares": {"O": 0.04, "Si": 0.0, "Hf": 0.0, "Ga": 0.0, "Ce": 0.96}, "threshold_shift_V": -0.586, "largest_force_left_eV_per_angstrom": 0.1, "dopants": {"Ce": {"effective_coordination_number": 4.19, "oxygen_bond_angstrom": 2.146, "share_of_its_oxygens_on_Si": 0.05, "share_of_its_oxygens_on_Hf": 0.55}, "Ga": {"effective_coordination_number": 3.89, "oxygen_bond_angstrom": 1.854, "share_of_its_oxygens_on_Si": 0.12, "share_of_its_oxygens_on_Hf": 0.38}}, "Si_O_Si_bridges": 47, "oxygens_on_one_Si": 2, "O_O_bonds": 0}, "HSE06_on_that_structure": {"vacuum_step_hafnia_less_silica_eV": -1.463, "slab_gap_eV": 3.35}, "structure_from_the_learned_potentials": {"cell_angstrom": [10.5, 10.5, 29.0], "elements": "O O O O Si O O Si O O O Si O O Si O O Si O O O O O O O O O O Si O Si O Si O O Si O Si O O O O Si O Si O O Si O O Si Si Si O O Si O O O O O Si Si O Si Si O Si Si Si O O O O O O O O O O O Hf Hf O Hf Hf O O O O O O O O O O O O O Hf O Hf O Hf O O O Hf O O O O Hf O O O O O Hf O Hf O Hf Hf Hf Hf Hf Hf Hf Hf O O O Hf Hf O O Hf O O O Hf O Hf Ga O O O O O O O Ce O O O O O Ce O O Ce Ga O Ce Ce Ce", "tags": "10111101010011110011001101001001100010001001010101010111000000010100100111211111222121211122212122222212121112221111221211211111212212222222111211111111111111111111111", "positions_angstrom": [[1.415, 1.971, 9.681], [8.316, 8.392, 5.216], [5.321, 4.302, 11.588], [5.655, 5.727, 15.291], [2.554, 1.617, 10.806], [5.685, 1.8, 12.282], [6.318, 6.711, 5.038], [4.606, 3.074, 12.38], [1.421, 1.264, 5.292], [6.34, 0.653, 9.982], [6.534, 1.057, 5.717], [5.37, 5.598, 5.73], [4.561, 9.188, 10.113], [4.39, 5.097, 9.318], [8.586, 9.115, 11.296], [8.243, 4.866, 11.701], [9.181, 1.003, 5.358], [1.27, 0.757, 8.589], [10.349, 8.032, 15.397], [8.043, 2.262, 11.195], [0.269, 9.429, 5.492], [5.67, 9.144, 5.524], [6.337, 8.82, 15.272], [3.214, 7.397, 8.894], [2.613, 5.385, 7.333], [6.538, 6.303, 10.388], [7.86, 4.992, 7.894], [8.038, 2.604, 7.074], [5.117, 5.601, 10.674], [3.978, 0.631, 5.493], [2.709, 4.539, 5.948], [9.102, 6.288, 9.723], [3.516, 7.97, 10.392], [3.137, 3.019, 6.246], [5.168, 0.045, 7.79], [8.206, 8.943, 8.117], [1.091, 9.895, 9.417], [0.126, 0.5, 5.875], [1.202, 4.577, 5.356], [2.591, 0.856, 7.662], [3.134, 2.766, 11.763], [9.595, 8.329, 7.538], [6.825, 8.054, 5.799], [4.182, 6.788, 11.292], [2.78, 1.459, 6.161], [3.83, 1.128, 9.936], [8.992, 4.563, 5.554], [8.046, 6.288, 10.962], [10.44, 6.802, 5.564], [4.446, 3.588, 13.886], [10.389, 5.257, 6.037], [1.165, 9.636, 11.032], [3.793, 6.082, 8.173], [7.647, 10.283, 12.049], [9.554, 3.73, 9.751], [6.914, 1.16, 11.392], [3.939, 5.173, 5.061], [8.042, 10.459, 7.551], [7.034, 8.044, 7.428], [0.086, 0.824, 7.488], [4.993, 6.322, 7.13], [9.786, 8.22, 5.923], [7.77, 4.099, 6.544], [8.216, 9.05, 9.721], [9.235, 4.966, 8.763], [4.939, 0.098, 9.393], [6.305, 4.276, 5.886], [5.329, 0.082, 6.167], [9.075, 3.508, 11.298], [7.97, 1.132, 6.439], [10.423, 5.112, 7.671], [2.14, 8.356, 11.137], [5.313, 5.984, 18.123], [10.048, 3.503, 20.162], [5.797, 6.997, 23.908], [9.969, 6.916, 20.323], [5.837, 1.462, 15.225], [10.157, 1.491, 18.237], [4.652, 10.473, 20.288], [2.118, 8.685, 18.121], [8.56, 1.745, 22.146], [1.84, 8.742, 23.534], [4.426, 10.494, 22.435], [5.011, 3.513, 20.044], [9.673, 3.496, 22.435], [6.114, 5.414, 19.863], [5.838, 5.24, 21.952], [2.639, 5.186, 18.112], [7.697, 1.978, 18.92], [7.236, 7.083, 20.233], [8.239, 6.992, 23.96], [2.987, 10.493, 23.959], [3.31, 5.244, 22.147], [1.969, 6.967, 19.964], [0.546, 6.995, 23.906], [3.814, 3.261, 16.549], [5.797, 3.493, 23.91], [0.589, 8.742, 21.949], [2.987, 3.493, 23.962], [1.839, 5.243, 23.534], [8.238, 10.493, 23.958], [7.092, 8.742, 23.536], [4.86, 1.494, 18.194], [1.84, 1.741, 23.534], [7.223, 8.459, 18.134], [0.588, 5.244, 21.948], [9.942, 0.024, 20.33], [0.778, 8.695, 19.822], [4.633, 7.004, 20.316], [3.31, 1.744, 22.146], [8.562, 8.742, 22.145], [8.559, 5.244, 22.144], [8.626, 6.953, 18.677], [7.284, 3.535, 16.69], [9.8, 8.718, 18.452], [10.152, 9.436, 11.578], [8.238, 3.495, 23.962], [5.838, 1.735, 21.952], [3.465, 7.056, 18.522], [0.587, 1.734, 21.95], [3.467, 3.361, 18.585], [1.739, 6.146, 15.007], [7.09, 1.741, 23.536], [6.033, 8.697, 19.826], [3.331, 10.386, 18.539], [0.869, 5.243, 19.788], [0.841, 1.728, 19.85], [8.712, 0.009, 18.579], [4.424, 3.494, 22.438], [6.036, 1.546, 19.836], [2.987, 6.993, 23.96], [5.838, 8.741, 21.952], [7.194, 10.337, 19.981], [9.676, 10.494, 22.433], [7.09, 5.243, 23.536], [3.31, 8.743, 22.145], [0.547, 3.495, 23.904], [4.425, 6.995, 22.436], [5.797, 10.494, 23.908], [0.546, 10.494, 23.906], [2.062, 3.567, 20.067], [6.102, 7.335, 16.534], [2.339, 1.741, 18.424], [9.676, 6.994, 22.433], [9.656, 3.295, 14.162], [10.38, 3.764, 15.785], [1.928, 10.389, 20.032], [8.266, 2.074, 14.227], [3.818, 7.238, 16.4], [7.832, 4.956, 19.062], [1.885, 0.432, 11.696], [3.268, 0.087, 16.459], [9.018, 3.43, 17.895], [10.209, 3.253, 12.407], [8.334, 0.235, 16.634], [8.537, 4.882, 14.3], [2.502, 9.129, 13.817], [8.282, 7.621, 11.877], [6.711, 3.751, 14.794], [8.02, 6.535, 16.709], [10.247, 5.578, 18.072], [3.486, 5.202, 15.451], [4.39, 1.501, 16.267], [4.694, 8.772, 18.314], [9.962, 6.076, 15.566], [2.074, 8.662, 15.508], [7.439, 0.058, 14.859]]}, "structure_after_r2SCAN": {"cell_angstrom": [10.5, 10.5, 29.0], "elements": "O O O O Si O O Si O O O Si O O Si O O Si O O O O O O O O O O Si O Si O Si O O Si O Si O O O O Si O Si O O Si O O Si Si Si O O Si O O O O O Si Si O Si Si O Si Si Si O O O O O O O O O O O Hf Hf O Hf Hf O O O O O O O O O O O O O Hf O Hf O Hf O O O Hf O O O O Hf O O O O O Hf O Hf O Hf Hf Hf Hf Hf Hf Hf Hf O O O Hf Hf O O Hf O O O Hf O Hf Ga O O O O O O O Ce O O O O O Ce O O Ce Ga O Ce Ce Ce", "tags": "10111101010011110011001101001001100010001001010101010111000000010100100111211111222121211122212122222212121112221111221211211111212212222222111211111111111111111111111", "positions_angstrom": [[1.425, 1.946, 9.71], [8.316, 8.392, 5.216], [5.244, 4.269, 11.652], [5.864, 5.244, 15.506], [2.562, 1.566, 10.833], [5.726, 1.745, 12.308], [6.318, 6.711, 5.038], [4.63, 2.988, 12.436], [1.421, 1.264, 5.292], [6.361, 0.658, 9.982], [6.534, 1.057, 5.717], [5.37, 5.598, 5.73], [4.597, 9.173, 10.116], [4.385, 5.084, 9.317], [8.588, 9.068, 11.278], [8.363, 4.85, 11.783], [9.181, 1.003, 5.358], [1.27, 0.757, 8.589], [10.569, 7.6, 15.587], [8.053, 2.242, 11.258], [0.269, 9.429, 5.492], [5.67, 9.144, 5.524], [6.617, 8.341, 15.469], [3.235, 7.402, 8.891], [2.613, 5.385, 7.333], [6.572, 6.162, 10.422], [7.86, 4.992, 7.894], [8.038, 2.604, 7.074], [5.109, 5.546, 10.69], [3.978, 0.631, 5.493], [2.709, 4.539, 5.948], [9.112, 6.272, 9.74], [3.55, 7.959, 10.39], [3.137, 3.019, 6.246], [5.168, 0.045, 7.79], [8.206, 8.943, 8.117], [1.092, 9.882, 9.403], [0.126, 0.5, 5.875], [1.202, 4.577, 5.356], [2.591, 0.856, 7.662], [3.15, 2.678, 11.834], [9.595, 8.329, 7.538], [6.825, 8.054, 5.799], [4.227, 6.781, 11.28], [2.78, 1.459, 6.161], [3.834, 1.099, 9.945], [8.992, 4.563, 5.554], [8.076, 6.228, 10.994], [10.44, 6.802, 5.564], [4.543, 3.371, 13.984], [10.389, 5.257, 6.037], [1.172, 9.586, 11.006], [3.793, 6.082, 8.173], [7.656, 10.22, 12.031], [9.527, 3.712, 9.754], [6.944, 1.112, 11.41], [3.939, 5.173, 5.061], [8.042, 10.459, 7.551], [7.034, 8.044, 7.428], [0.086, 0.824, 7.488], [4.993, 6.322, 7.13], [9.786, 8.22, 5.923], [7.77, 4.099, 6.544], [8.214, 9.027, 9.714], [9.235, 4.966, 8.763], [4.961, 0.09, 9.399], [6.305, 4.276, 5.886], [5.329, 0.082, 6.167], [9.124, 3.463, 11.326], [7.97, 1.132, 6.439], [10.423, 5.112, 7.671], [2.158, 8.321, 11.123], [5.545, 5.47, 18.308], [10.32, 3.011, 20.322], [6.075, 6.498, 24.088], [10.227, 6.41, 20.491], [5.999, 1.017, 15.295], [10.427, 1.016, 18.394], [4.928, 9.981, 20.462], [2.368, 8.2, 18.32], [8.838, 1.246, 22.326], [2.118, 8.243, 23.715], [4.704, 9.994, 22.616], [5.274, 3.016, 20.234], [9.952, 2.996, 22.615], [6.377, 4.914, 20.039], [6.116, 4.741, 22.132], [2.88, 4.695, 18.295], [7.971, 1.5, 19.104], [7.5, 6.578, 20.41], [8.517, 6.492, 24.141], [3.265, 9.994, 24.139], [3.589, 4.744, 22.327], [2.218, 6.472, 20.156], [0.824, 6.496, 24.087], [4.077, 2.785, 16.724], [6.075, 2.994, 24.09], [0.867, 8.242, 22.13], [3.266, 2.994, 24.143], [2.117, 4.744, 23.715], [8.516, 9.993, 24.139], [7.37, 8.243, 23.716], [5.142, 1.01, 18.368], [2.118, 1.242, 23.715], [7.452, 7.917, 18.304], [0.866, 4.744, 22.129], [10.208, -0.458, 20.501], [1.03, 8.21, 19.999], [4.895, 6.507, 20.495], [3.588, 1.245, 22.326], [8.84, 8.243, 22.326], [8.837, 4.745, 22.325], [8.881, 6.447, 18.851], [7.517, 3.007, 16.818], [10.038, 8.231, 18.636], [10.16, 9.369, 11.557], [8.516, 2.995, 24.142], [6.116, 1.236, 22.133], [3.702, 6.566, 18.727], [0.865, 1.235, 22.131], [3.733, 2.88, 18.782], [1.935, 5.701, 15.217], [7.368, 1.242, 23.717], [6.295, 8.196, 20.01], [3.596, 9.89, 18.734], [1.113, 4.742, 19.957], [1.098, 1.249, 20.025], [8.983, -0.456, 18.743], [4.703, 2.995, 22.619], [6.315, 1.05, 20.016], [3.266, 6.494, 24.14], [6.116, 8.242, 22.132], [7.462, 9.835, 20.121], [9.954, 9.995, 22.614], [7.368, 4.744, 23.717], [3.588, 8.244, 22.326], [0.825, 2.996, 24.085], [4.704, 6.496, 22.616], [6.076, 9.995, 24.088], [0.824, 9.994, 24.087], [2.34, 3.086, 20.258], [6.346, 6.868, 16.744], [2.613, 1.26, 18.615], [9.954, 6.495, 22.614], [9.765, 2.918, 14.183], [10.534, 3.303, 15.816], [2.191, 9.902, 20.218], [8.448, 1.619, 14.29], [4.05, 6.773, 16.6], [8.081, 4.45, 19.22], [1.886, 0.368, 11.703], [3.543, -0.4, 16.664], [9.249, 2.943, 17.993], [10.264, 3.102, 12.403], [8.522, -0.213, 16.807], [8.623, 4.44, 14.413], [2.693, 8.729, 13.992], [8.26, 7.591, 11.88], [6.845, 3.3, 14.934], [8.256, 6.02, 16.883], [10.501, 5.06, 18.217], [3.678, 4.773, 15.696], [4.637, 1.029, 16.456], [4.947, 8.268, 18.497], [10.165, 5.642, 15.703], [2.294, 8.232, 15.682], [7.644, -0.368, 14.999]]}, "run_times": ["melt and quench of 2 cells with the learned potential PET-MAD, 64 runs (167 atoms): 2,063 to 5,001 s each on 4 vCPUs (AMD EPYC, Intel Xeon).", "r²SCAN relaxation, 128 runs (167 atoms): 434 to 13,799 s each on 16 vCPUs (AMD EPYC, Intel Xeon).", "HSE06 single point, 4 runs (167 atoms): 563 to 1,136 s each on 16 vCPUs (AMD EPYC, Intel Xeon)."]}